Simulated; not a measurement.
{"formula": "SrAg2In6", "space_group": "P4/mmm", "property": "orbital make-up of the electronic states", "method": {"name": "r²SCAN, with Löwdin's projections of the states", "program": "our DFT code", "known_error": "In our tests on 61 crystals, our DFT code and VASP agreed within 0.05 eV on a centre and 1 point on a share nine times in ten, but another choice of orbitals often changes a share by 10 to 60% of itself, and typically moves a centre by 0.1 eV, or by 0.3 for an early metal's d and 0.7 for a metal's p."}, "notes": ["Our DFT code projects the states on free atoms' orbitals, made orthogonal by Löwdin's method, and our own script averages over energy, so counts and shares are approximate.", "A shell's centre is the mean energy of the middle 80% of its filled states, over all its element's atoms, and its marks are the means around their 10% and 90% points. Its count includes its share of the bonds, so a formally empty shell has one too.", "Energies are from the Fermi level, and states are counted down to −12 eV, or −17 for In 5s and In 5p. A shell may have gaps between its marks, so its centre is a mean and needn't be a level. Weight in a distant band can pull a mark far out, and the centre too.", "Densities of states are of both spins, and are converged to about 5%, except beside narrow peaks and in dips. Those at the Fermi level are averaged over about 0.1 eV, so beside a steep edge they take in its tail.", "The rest of the states lies in shells that aren't named, such as most elements' outer s, or in no orbital, as between the atoms. Most metals' empty p shells aren't projected on, so their neighbours' counts and shares take in part of that weight.", "The empty d shell of Sr is projected on for the shares, and not for the counts.", "The d shell of Sr is wide enough to take in part of the neighbours' states, so its weight at the Fermi level can be too high.", "These states are calculated without spin–orbit coupling, which would split In 5p."], "structure": {"cell": {"a": 4.53, "c": 11.256}, "sites": [["Sr", "1a", 0, 0, 0], ["Ag", "2h", 0.5, 0.5, 0.1197], ["In", "1b", 0, 0, 0.5], ["In", "1d", 0.5, 0.5, 0.5], ["In", "4i", 0, 0.5, 0.2778]], "relaxed_in": "r²SCAN", "starting_structure": "a calculated one from the Alexandria database"}, "values": {"filled_shells": {"Ag 4d": {"electrons_per_atom": 9.8, "centre_eV": -5.13, "lower_mark_eV": -5.8, "upper_mark_eV": -4.2}, "In 5s": {"electrons_per_atom": 1.3, "centre_eV": -4.88, "lower_mark_eV": -8.5, "upper_mark_eV": -1.1}, "In 5p": {"electrons_per_atom": 1.9, "centre_eV": -3.37, "lower_mark_eV": -7.6, "upper_mark_eV": -0.5}}, "states_at_the_fermi_level_per_eV_per_atom": 0.43, "mean_states_per_eV_per_atom_in_ranges_from_the_fermi_level": {"−1.5 to 0 eV": 0.4, "−0.3 to 0 eV": 0.41, "0 to 0.3 eV": 0.44, "0 to 1.5 eV": 0.44}, "shares_at_the_fermi_level_percent": {"In 5p": 60, "In 5s": 17, "Sr 4d": 11, "Ag 4d": 2, "the rest": 10}, "states_at_the_fermi_level_per_eV_per_atom_of_its_element": {"Sr 4d": 0.41, "Ag 4d": 0.04, "In 5s": 0.11, "In 5p": 0.39}}, "ground_state": {"method": "r²SCAN", "program": "our DFT code", "energy_above_hull_meV_per_atom": 96, "magnetic_order": "none"}, "notes_on_the_results": {"notes": ["Within 1.5 eV of the Fermi level the density of states, per eV and atom and averaged over about 0.1 eV, is highest (0.51) at +0.45 eV. Within 1.5 eV of the Fermi level it is lowest (0.37) at the lower end of that range."]}, "run_times": {"this_property": ["Our DFT code, r²SCAN single point with density of states, 2 runs (9 atoms, 256 k-points, 1,350-point k-mesh for the density of states): 21 to 22 s each on 16 vCPUs (AMD EPYC).", "Of these, the runs added for the analysis of the shells (methods run: r²SCAN) used 5.6 vCPU-minutes.", "Of these, the runs added for the analysis of the Fermi level (methods run: r²SCAN) used 5.9 vCPU-minutes.", "A calculation may also rest on runs that weren't added for it."]}}